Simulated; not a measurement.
{"formula": "Cr2VSe4", "space_group": "C2/m", "property": "electronic permittivity and Born charges", "method": {"name": "HSE06 perturbation theory, with the ions held, on the structure from r²SCAN, in its magnetic order and averaged over that order's domains", "program": "dft", "known_error": "In our tests of HSE06 on 15 magnetic insulators, beside four in which it gave no value or didn't finish, the electronic permittivity was typically 6% from the measured one, and no crystal's mean error was much over 10%, except in two compounds of Eu, whose values were 20 and 51% too high."}, "notes": ["The indices and the reflectance, at normal incidence, hold well below the gap and above the vibrations, and the polarisability is by Clausius and Mossotti's relation. A single permittivity is a mean over directions, and the single index and the reflectance follow from the mean electronic permittivity. The principal indices are listed lowest first, and the birefringence is their spread.", "Tensors have x along a and y in the plane of a and b, and a Born tensor is that of the atom at its site's listed position, with a row for each direction of the field. An element's sites are numbered in the structure's order.", "The structure's stability wasn't tested in HSE06.", "The remaining notes are on the crystal's structure and ground state.", "r²SCAN can choose the wrong magnetic order, or give one to a crystal that really has none."], "caution": "Some of these results are doubtful; see the notes after them.", "values": {"electronic_permittivity": 10.1, "refractive_index": 3.18, "principal_refractive_indices": [3.047, 3.206, 3.29], "birefringence": 0.243, "reflectance_below_the_gap": 0.272, "electronic_polarisability_Å3_per_formula_unit": 24.7, "electronic_permittivity_tensor": [[9.4, 0, -0.32], [0, 10.8, 0], [-0.32, 0, 10.2]], "born_charges_e": [{"site": "Cr", "mean": 2.3, "tensor": [[1.78, 0, -0.51], [0, 2.76, 0], [-0.58, 0, 2.36]]}, {"site": "V", "mean": 1.02, "tensor": [[1.68, 0, 0.81], [0, 0.73, 0], [0.7, 0, 0.65]]}, {"site": "Se1", "mean": -1.2, "tensor": [[-0.85, 0, -0.01], [0, -1.12, 0], [0.22, 0, -1.62]]}, {"site": "Se2", "mean": -1.61, "tensor": [[-1.77, 0, 0.12], [0, -2.0, 0], [0.01, 0, -1.07]]}]}, "structure": {"cell": {"a": 13.459, "b": 3.613, "c": 6.381, "beta": 117.82}, "sites": [["Cr", "4i", 0.2546, 0, 0.271], ["V", "2a", 0, 0, 0], ["Se", "4i", 0.1268, 0, 0.4579], ["Se", "4i", 0.367, 0, 0.0338]], "relaxed_in": "r²SCAN", "starting_structure": "a calculated one from the Open Quantum Materials Database"}, "ground_state": {"method": "r²SCAN", "program": "dft", "energy_above_hull_meV_per_atom": 0, "magnetic_order": "antiferromagnetic"}, "notes_on_the_results": {"notes": ["Where the gap without exact exchange is narrow or closed, as it is here, HSE06's electronic permittivity can be far off.", "The remaining notes are on the crystal's structure and ground state.", "In its magnetic order, a distortion strains the crystal by up to 0.3% and shifts atoms by up to 0.03 Å, which is averaged out in the structure that is given.", "Without a U, the gap in r²SCAN of a compound with moments on an open d shell can be several times too narrow."]}, "run_times": {"this_property": ["HSE06 single point (14 atoms, 36 k-points, spin-polarised): 46 s on 16 vCPUs (AMD EPYC).", "HSE06 DFPT permittivity and Born charges with their ground state (14 atoms, 36 k-points, further k-points of its own for the field's response, spin-polarised): 18 min on 32 vCPUs (AMD EPYC).", "Together these used 9.5 vCPU-hours."]}}